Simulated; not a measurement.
{"formula": "C7H7LiO4", "space_group": "P2_1/c", "property": "point defect", "of": {"defect": "H vacancy", "site": ["H", "4e", 0.2864, 0.5833, 0.4201]}, "method": {"name": "HSE06 supercell at one k-point, with the atoms held where r²SCAN+rVV10 left them after a search in PBEsol, and corrected for its size", "program": "VASP 6.6.1, with our DFT code for the band gap and the permittivities, and pydefect 0.10.1 for the correction"}, "notes": ["The remaining notes are on the crystal's structure and ground state.", "The gap in r²SCAN+rVV10 is typically 20 to 30% too narrow, by our tests."], "caution": "Some of these results are doubtful; see the notes after them.", "values": {"host_band_gap_eV": 4.26, "stable_charges": [0, -1], "transition_levels": [{"charges": "0/-1", "above_valence_band_eV": 1.77, "below_conduction_band_eV": 2.49}]}, "structure": {"cell": {"a": 12.871, "b": 4.673, "c": 12.708, "beta": 109.86}, "sites": [["Li", "4e", 0.0037, 0.0501, 0.3523], ["H", "4e", 0.0959, -0.0215, 0.8491], ["H", "4e", 0.142, 0.2192, 0.7897], ["H", "4e", 0.1816, 0.6048, 0.7142], ["H", "4e", 0.2864, 0.5833, 0.4201], ["H", "4e", 0.3888, 0.0628, 0.7808], ["H", "4e", 0.4401, 0.2303, 0.4696], ["H", "4e", 0.488, -0.034, 0.6497], ["C", "4e", 0.1549, 0.7183, 0.5386], ["C", "4e", 0.2509, 0.5212, 0.5711], ["C", "4e", 0.2837, 0.118, 0.1757], ["C", "4e", 0.309, 0.0347, 0.9982], ["C", "4e", 0.3673, 0.177, 0.7019], ["C", "4e", 0.3949, 0.2298, 0.0261], ["C", "4e", 0.4224, 0.1235, 0.6274], ["O", "4e", 0.0737, 0.1379, 0.7946], ["O", "4e", 0.1136, 0.7035, 0.938], ["O", "4e", 0.1165, 0.7061, 0.1145], ["O", "4e", 0.2353, 0.0538, 0.2519]], "relaxed_in": "r²SCAN+rVV10", "starting_structure": "a measured one from the Crystallography Open Database"}, "ground_state": {"method": "r²SCAN+rVV10", "program": "our DFT code", "energy_above_hull_meV_per_atom": 133, "magnetic_order": "none"}, "notes_on_the_results": {"notes": ["Charges from +3 to −1 were calculated, in a supercell of 152 atoms whose images lie 9.3 Å apart. There, at one mean-value k-point, away from Γ, VASP relaxed eleven defect structures with PBEsol, and then, with r²SCAN+rVV10, the best at each charge that the defect held. A relaxation stops, often at its first step in the second functional, once it is predicted to gain under 4 meV more in the first or 8 meV in the second, and that gain is counted. One that runs out of steps may have up to 50 meV left. The size correction (after Kumagai and Oba) uses a static permittivity of 3.3 to 4.3 by axis. Of three sites it is on the one that is lowest at a charge of +1, by 0.13 and 0.38 eV in PBEsol. Its other charges were started only there, and on another site its levels may differ. Of the seven sites that H has, only three were calculated.", "VASP then ran HSE06 on three of the defect's structures and on the perfect cell, with the atoms held. Those are the states that were stable in r²SCAN or might become so, and the hybrid hasn't tested any other charge. The valence-band top is the perfect cell's highest level, moved by r²SCAN's step from its k-point to the true top, and the gap of 4.3 eV is HSE06's by our DFT code.", "As the Fermi level rises through the gap, the defect's charge goes from 0 to −1. (0/−1) lies 1.77 eV above the valence-band top and 2.49 eV below the conduction-band bottom. No positive state was found to be stable in the gap (though the crossing (+1/0) lies only 0.49 eV inside the valence band).", "Counting from the valence-band top, the study from r²SCAN+rVV10's energies, in the same gap, has (0/−1) at 1.74 eV.", "At a charge of 0, with one unpaired electron and 74% of the atoms' spin on one C, its nearest C (at first 1.08 Å away) moves about 0.05 Å outwards. At a charge of −1, one H atom nearby moves 2.3 Å, into the empty site (so that the vacancy is then on that atom's site), and then has 1 C at 1.09 Å.", "At a charge of +1, HSE06 leaves a force of 0.8 eV/Å, net of any in the perfect cell, on an atom of a localised state that misses being stable by 0.49 eV, so that state might gain up to some tenths of an eV by relaxing.", "At a charge of −1 the vacancy has moved from the site that is named to a neighbouring one, which may be of another kind. Only the nearest neighbours are listed, so longer bonds may be left out.", "HSE06 often makes so wide a gap too narrow, by a few tenths of an eV or, in the widest, by over 2 eV, so levels may lie further from one edge or both than is given, and one just inside the true gap may be missed."], "on_the_method": {"known_error": "This sort of defect wasn't checked systematically, but donors' levels deeper than 0.1 eV were 0.3 eV from measured ones on average, and anion vacancies' 0.5 eV."}}, "run_times": {"this_property": ["Our DFT code, r²SCAN single point, 2 runs (76 atoms): 10 s (16 k-points) and 19 s (60 k-points) on 16 vCPUs (AMD EPYC).", "Our DFT code, r²SCAN single point with band energies, 3 runs (76 atoms): from 11 s (16 k-points, bands at 5 k-points) to 23 s (16 k-points, bands at 55 k-points) on 16 vCPUs (AMD EPYC), summing to 52 s.", "Our DFT code, HSE06 single point (76 atoms, 12 k-points): 2.0 min on 32 vCPUs (AMD EPYC).", "Our DFT code, r²SCAN DFPT Γ-point phonons, permittivity and Born charges with their ground state (76 atoms, 16 k-points, further k-points of its own for the field's response): 4.2 min on 16 vCPUs (AMD EPYC).", "pydefect, finite-size charge corrections, 13 runs: 2 to 4 s each on 4 vCPUs (AMD EPYC), summing to 40 s.", "Its runs, timed or not, include those on the perfect crystal, and the semilocal search for the defect's structures."]}}